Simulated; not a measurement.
{"formula": "LaRu4P12", "space_group": "Im-3", "property": "the elastic constants, and the bulk, shear and Young's moduli, in a hybrid", "method": {"name": "small strains in a hybrid, starting from the crystal as relaxed in PBE0", "program": "dft", "run_in": "PBE0", "in_general": "The crystal is strained slightly along each independent direction, in the hybrid that relaxed it and its own magnetic order. Each cell's atoms are relaxed on a coarse k-mesh, and r²SCAN's change of stress on a fine one corrects for that, except in a magnetic or correlated insulator, or where a strain nearly closes r²SCAN's gap. The moduli are Hill's means at 0 K. The DFT code relaxes the crystal and each strained cell's atoms, and gives the stresses. Our own scripts combine them and fit the constants.", "caveats": ["The DFT code strained the relaxed crystal in PBE0. Its largest moment is 0.02 μB. Its stresses are corrected for a coarse k-mesh by runs of r²SCAN.", "Those differ slightly, which adds to the error of any difference between the runs, and can by itself fail a check."]}, "caution": "Some of these results are doubtful; see the notes after them.", "structure": {"cell": {"a": 8.031}, "sites": [["La", "2a", 0, 0, 0], ["Ru", "8c", 0.25, 0.25, 0.25], ["P", "24g", 0, 0.1437, 0.359]], "relaxed_in": "PBE0", "starting_structure": "a calculated one from the Materials Project"}, "values": {"bulk_modulus_in_GPa": 186, "shear_modulus_in_GPa": 113, "Young's_modulus_in_GPa": 283}, "notes_on_the_results": {"notes": ["The DFT code strained the relaxed crystal in PBE0. Its largest moment is 0.02 μB. Its stresses are corrected for a coarse k-mesh by runs of r²SCAN. r²SCAN has next to no gap there, so a second coarse mesh checks that correction. With unscreened exchange a metal's shear constants may be further off.", "Elastic constants in GPa (atoms relaxed under strains of about 2%): C₁₁ = 327, C₁₂ = 116, C₄₄ = 119.", "A polycrystal, by Hill's mean: bulk modulus 186 GPa, shear modulus 113 GPa, Young's modulus 283 GPa, Poisson's ratio 0.25.", "With 64 k-points on the coarse mesh in place of 32, the bulk and shear moduli are 187 and 113 GPa, and single strains' stiffnesses move by up to 4%.", "Held at PBE0's lattice and not its own, and with its atoms relaxed, r²SCAN gives a bulk modulus of 190 GPa and a shear modulus of 114 GPa."], "on_the_method": {"caveats": ["r²SCAN has next to no gap there, so a second coarse mesh checks that correction. With unscreened exchange a metal's shear constants may be further off.", "With 64 k-points on the coarse mesh in place of 32, the bulk and shear moduli are 187 and 113 GPa, and single strains' stiffnesses move by up to 4%."]}}, "run_times": {"this_calculation": ["r²SCAN relaxation in a fixed cell for the elastic constants, 3 runs (17 atoms, 9×9×9 k-mesh, spin-polarised): from 36 s (3 steps) to 3.7 min (5 steps) on 16 vCPUs (AMD EPYC), summing to 7.1 min.", "PBE0 relaxation in a fixed cell for the elastic constants, 3 runs (17 atoms, 32 k-points, spin-polarised): from 2.2 min (3 steps) to 6.7 min (6 steps) on 16 vCPUs (AMD EPYC), summing to 15 min.", "r²SCAN single point for the elastic constants, 5 runs (17 atoms): from 4 s (32 k-points) to 8 s (4×4×4 k-mesh) on 4 vCPUs (AMD EPYC), summing to 32 s.", "r²SCAN single point for the elastic constants, 3 runs (17 atoms, 9×9×9 k-mesh): 5 to 18 s each on 16 vCPUs (AMD EPYC), summing to 41 s.", "PBE0 single point for the elastic constants, 2 runs (17 atoms, 4×4×4 k-mesh): 2.3 to 2.8 min each on 16 vCPUs (AMD EPYC).", "Together these used 7.6 vCPU-hours."]}}